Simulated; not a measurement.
{"formula": "Si3N4", "crystal": "β-Si3N4", "space_group": "P6_3/m", "property": "how much a point defect lowers the lattice thermal conductivity", "of": {"defect": "C on N's site", "site": "2c (0.3333, 0.6667, 0.25)", "charge": 1, "unpaired_electrons": 0, "guest's_distance_from_that_site_in_r²SCAN_Å": 0.6, "masses_amu": {"C": 12.0, "N": 14.0}, "1e20_per_cm3_as_percent_of_the_atoms": 0.1}, "series": ["Defects on N's site in β-Si3N4, at a charge of +1, as scatterers of heat", "C on N's site in β-Si3N4, at each charge, as a scatterer of heat", "C on N's site in different crystals, at a charge of +1, as a scatterer of heat"], "method": {"programs": "VASP 6.6.1 for the forces, phono3py 4.13 for three-phonon scattering and the Boltzmann equation, FourPhonon 1.3 for four-phonon scattering, and our own scripts for the sum over the three lowest branches, isotope scattering (by Tamura's formula), relaxations, force constants and T-matrix", "steps": ["The defect's spin and starting structure were taken from a separate search of ours in VASP, among several structures. By that search's energies in r²SCAN, set against HSE06's band edges, this is its stable charge for Fermi levels from 0 to 0.95 eV above the valence-band top, in a gap of 5.77 eV.", "It was relaxed in r²SCAN in supercells of 84 and 210 sites, and from r²SCAN's structure in HSE06 and in PBEsol in 84, each at that method's own lattice constants, in a uniform background charge. Its distances and stretching constants are given for the large supercell in r²SCAN, and for the small one in the other two.", "In each of those, force constants were calculated for the guest and its first neighbours, and for any far-moved or spin-bearing atoms and their neighbours, by moves of ±0.02 Å, with symmetry used for equivalent atoms. In r²SCAN's small supercell that was done for the nearest 21 atoms, out to about the second neighbours, and every method takes the outer ones' part from there. HSE06 and PBEsol take the change from the small supercell to the large one from r²SCAN. Further out, to about 9 Å, the change in the force constants comes from the defect's strain and the pure crystal's third-order constants.", "Each phonon's rate of scattering is the T-matrix's, which holds to all orders for one defect in an endless crystal (after Mingo and others, 2010). It's averaged over the defect's orientations, multiplied by the concentration, and added to the phonon's other rates. A rate that is given for a frequency is a weighted mean over the phonons within about 12% of it, each scaled to it as the fourth power (or within about 20% and as the square, for the pure crystal's). So near a sharp resonance it can be far from the rate at that very frequency. Mass and bonds interfere, so their separate parts don't add up to the whole. A resonance here is a frequency at which one scattering channel's phase shift rises through an odd multiple of π/2, where that channel scatters as strongly as it can. It may be sharp or very broad, and is counted only if the shift goes on by at least 0.1π before it falls back. The shifts are found with the crystal's spectrum smoothed over about 0.2% of its highest frequency, so a resonance that needs a sharper feature of that spectrum, such as a flat band's edge, isn't counted. In 200 tests on coarser grids of frequencies and wavevectors, 96% gave the same result within 3%. In the others the lowest resonance moved by up to 60%, or was found on only one grid.", "The pure crystal was relaxed in each method, at 0 K and with no thermal expansion. HSE06's was relaxed in r²SCAN with the hybrid's change in the forces and stress added, as found in a supercell of 84 atoms.", "Its harmonic force constants come from moving each atom by ±0.02 Å, in r²SCAN in a supercell of 210 atoms. HSE06's and PBEsol's are those, plus the method's own difference from r²SCAN in 84 atoms. Each supercell has one k-point, away from Γ, and a cutoff of 420 eV. The dipoles' long-range part has VASP's Born charges in PBEsol, and the electronic permittivity in r²SCAN from our DFT code. It's multiplied by 1.01 in HSE06 and 0.93 in PBEsol, as fitted to their distant force constants.", "Its third- and fourth-order constants were fitted to the forces in small, randomly shaken supercells, in r²SCAN and in PBEsol. HSE06 has no fit of its own. It takes r²SCAN's, with the third order multiplied by 1.01, the ratio of the two methods' cubic forces in one shaken supercell.", "The conductivity is the lattice's alone, with three-phonon, four-phonon and natural isotope scattering, and is a mean over directions unless one is named. Relaxation times were summed over a mesh of 1,701 wavevectors, except in the three lowest branches, which our own script summed over 6,000 distinct ones that crowd towards Γ. There the three- and four-phonon rates are interpolated, with the three-phonon ones near Γ calculated on meshes two and four times as fine. For longer waves than were calculated, both are taken to fall as the square of the frequency. What the full solution of the Boltzmann equation adds to the relaxation times' result was taken from a mesh of 275 wavevectors, and the tunnelling between branches was added."], "known_error": "This method missed our pass mark against measurements at 300 K. For 11 impurities that give few free carriers, r²SCAN's added thermal resistivity is typically off by a factor of 1.6, either way, where the mark was 1.5. The worst three are off by 2.5 to 3, and the conductivity itself typically by 22%. Of 21 pairs of their samples that differ clearly, 15 are in the right order. A twelfth impurity gave no result. It's much worse for dopants that give free carriers. For five in Si, 3C-SiC and GaN, the measured added resistivity is typically four times r²SCAN's, and can be far more, probably because the carriers' own scattering is left out. So these values aren't those of a crystal with that many free carriers. The change in the force constants is cut off beyond the nearest atoms, in every method alike. Against r²SCAN's own forces for a frozen sound wave, on ten dopants, that put the bonds' part of the scattering off by about 10% in the middle of the acoustic band, and by a typical factor of 1.5 (2.7 at worst) at the lowest frequencies tested, either way. Against published calculations of 12 defects, r²SCAN's added resistivity is within 40% for nine. For three shallow dopants it's about two to four times smaller than theirs, which we haven't explained."}, "results": {"r²SCAN": {"mean_conductivity_at_300_K_without_free_carriers_W_per_m_K": {"pure": 208, "1e17 per cm³": 208, "1e18 per cm³": 207, "1e19 per cm³": 196, "1e20 per cm³": 145, "1e21 per cm³": 73.0}, "defects_per_cm3_that_lower_it_by": {"a tenth": 1.9e+19, "half": 3.5e+20}, "with_1e20_defects_per_cm3": {"fall_at_300_K_percent": 30, "added_thermal_resistivity_at_300_K_m_K_per_kW": 2.1, "conductivity_at_300_K_with_part_of_the_scattering_W_per_m_K": {"the change of mass alone": 207, "the change of the bonds alone": 145}, "other_conductivities_W_per_m_K": {"across c, at 300 K": {"pure": 143, "with_defects": 108}, "along c, at 300 K": {"pure": 337, "with_defects": 218}, "at 200 K": {"pure": 395, "with_defects": 235}, "at 400 K": {"pure": 137, "with_defects": 105}, "at 600 K": {"pure": 80.8, "with_defects": 67.8}, "with boundaries that limit free paths to 20 nm, at 300 K": {"pure": 25.1, "with_defects": 20.3}, "with boundaries that limit free paths to 100 nm, at 300 K": {"pure": 66.8, "with_defects": 45.8}, "with boundaries that limit free paths to 1000 nm, at 300 K": {"pure": 143, "with_defects": 92.0}}, "below_which_half_of_the_heat_is_carried_by_relaxation_times_at_300_K": {"frequency_THz": {"pure": 5.0}, "free_path_nm": {"pure": 260}}, "mean_scattering_rates_of_phonons_at_300_K_per_ns": {"2 THz": {"by_the_defects": 0.27, "by_their_mass_alone": 0.00063, "by_their_bonds_alone": 0.27, "in_the_pure_crystal": 5.8}, "3 THz": {"by_the_defects": 2.8, "by_their_mass_alone": 0.0043, "by_their_bonds_alone": 2.8, "in_the_pure_crystal": 13}, "4 THz": {"by_the_defects": 3.9, "by_their_mass_alone": 0.0088, "by_their_bonds_alone": 4.0, "in_the_pure_crystal": 17}, "6 THz": {"by_the_defects": 51, "by_their_mass_alone": 0.064, "by_their_bonds_alone": 52, "in_the_pure_crystal": 37}, "8 THz": {"by_the_defects": 78, "by_their_mass_alone": 0.34, "by_their_bonds_alone": 79, "in_the_pure_crystal": 52}, "12 THz": {"by_the_defects": 91, "by_their_mass_alone": 2.8, "by_their_bonds_alone": 91, "in_the_pure_crystal": 86}}}, "lowest_resonance": "none up to 14 THz, below which over 90% of the pure crystal's heat is carried", "the_guest's_neighbours": [{"to": "1 N", "distance_Å": 1.74, "stretching_constant_eV_per_Å2": 0.0}, {"to": "3 Si", "distance_Å": 1.9, "stretching_constant_eV_per_Å2": 11.0}], "N's_neighbours_in_the_pure_crystal": [{"to": "3 Si", "distance_Å": 1.73, "stretching_constant_eV_per_Å2": 16.2}], "principal_stiffnesses_against_moving_that_atom_alone_eV_per_Å2": {"C": [12.2, 29.7, 29.7], "N in the pure crystal": [10.6, 39.2, 39.2]}}, "HSE06": {"mean_conductivity_at_300_K_without_free_carriers_W_per_m_K": {"pure": 207, "1e17 per cm³": 207, "1e18 per cm³": 206, "1e19 per cm³": 195, "1e20 per cm³": 143, "1e21 per cm³": 71.0}, "defects_per_cm3_that_lower_it_by": {"a tenth": 1.8e+19, "half": 3.3e+20}, "with_1e20_defects_per_cm3": {"fall_at_300_K_percent": 31, "added_thermal_resistivity_at_300_K_m_K_per_kW": 2.2, "conductivity_at_300_K_with_part_of_the_scattering_W_per_m_K": {"the change of mass alone": 206, "the change of the bonds alone": 143}, "other_conductivities_W_per_m_K": {"across c, at 300 K": {"pure": 143, "with_defects": 107}, "along c, at 300 K": {"pure": 336, "with_defects": 214}, "at 200 K": {"pure": 391, "with_defects": 230}, "at 400 K": {"pure": 137, "with_defects": 104}, "at 600 K": {"pure": 81.0, "with_defects": 67.5}, "with boundaries that limit free paths to 20 nm, at 300 K": {"pure": 25.3, "with_defects": 20.4}, "with boundaries that limit free paths to 100 nm, at 300 K": {"pure": 67.2, "with_defects": 45.6}, "with boundaries that limit free paths to 1000 nm, at 300 K": {"pure": 143, "with_defects": 91.0}}, "below_which_half_of_the_heat_is_carried_by_relaxation_times_at_300_K": {"frequency_THz": {"pure": 5.0}, "free_path_nm": {"pure": 260}}, "mean_scattering_rates_of_phonons_at_300_K_per_ns": {"2 THz": {"by_the_defects": 0.28, "by_their_mass_alone": 0.00063, "by_their_bonds_alone": 0.28, "in_the_pure_crystal": 6.0}, "3 THz": {"by_the_defects": 2.9, "by_their_mass_alone": 0.0043, "by_their_bonds_alone": 3.0, "in_the_pure_crystal": 13}, "4 THz": {"by_the_defects": 4.2, "by_their_mass_alone": 0.0088, "by_their_bonds_alone": 4.3, "in_the_pure_crystal": 17}, "6 THz": {"by_the_defects": 48, "by_their_mass_alone": 0.065, "by_their_bonds_alone": 49, "in_the_pure_crystal": 37}, "8 THz": {"by_the_defects": 80, "by_their_mass_alone": 0.35, "by_their_bonds_alone": 80, "in_the_pure_crystal": 53}, "12 THz": {"by_the_defects": 96, "by_their_mass_alone": 2.9, "by_their_bonds_alone": 96, "in_the_pure_crystal": 86}}}, "lowest_resonance": "none up to 14 THz, below which over 90% of the pure crystal's heat is carried", "the_guest's_neighbours": [{"to": "1 N", "distance_Å": 1.68, "stretching_constant_eV_per_Å2": 2.7}, {"to": "3 Si", "distance_Å": 1.9, "stretching_constant_eV_per_Å2": 10.7}], "N's_neighbours_in_the_pure_crystal": [{"to": "3 Si", "distance_Å": 1.73, "stretching_constant_eV_per_Å2": 16.6}], "principal_stiffnesses_against_moving_that_atom_alone_eV_per_Å2": {"C": [15.3, 30.0, 30.0], "N in the pure crystal": [10.7, 40.0, 40.0]}}, "PBEsol": {"mean_conductivity_at_300_K_without_free_carriers_W_per_m_K": {"pure": 165, "1e17 per cm³": 165, "1e18 per cm³": 164, "1e19 per cm³": 155, "1e20 per cm³": 114, "1e21 per cm³": 56.1}, "defects_per_cm3_that_lower_it_by": {"a tenth": 1.9e+19, "half": 3.3e+20}, "with_1e20_defects_per_cm3": {"fall_at_300_K_percent": 31, "added_thermal_resistivity_at_300_K_m_K_per_kW": 2.7, "conductivity_at_300_K_with_part_of_the_scattering_W_per_m_K": {"the change of mass alone": 164, "the change of the bonds alone": 114}, "other_conductivities_W_per_m_K": {"across c, at 300 K": {"pure": 113, "with_defects": 85.4}, "along c, at 300 K": {"pure": 267, "with_defects": 172}, "at 200 K": {"pure": 306, "with_defects": 180}, "at 400 K": {"pure": 110, "with_defects": 83.7}, "at 600 K": {"pure": 65.5, "with_defects": 54.8}, "with boundaries that limit free paths to 20 nm, at 300 K": {"pure": 23.3, "with_defects": 18.7}, "with boundaries that limit free paths to 100 nm, at 300 K": {"pure": 59.0, "with_defects": 40.3}, "with boundaries that limit free paths to 1000 nm, at 300 K": {"pure": 118, "with_defects": 76.6}}, "below_which_half_of_the_heat_is_carried_by_relaxation_times_at_300_K": {"frequency_THz": {"pure": 4.9}, "free_path_nm": {"pure": 210}}, "mean_scattering_rates_of_phonons_at_300_K_per_ns": {"2 THz": {"by_the_defects": 0.44, "by_their_mass_alone": 0.00077, "by_their_bonds_alone": 0.44, "in_the_pure_crystal": 7.8}, "3 THz": {"by_the_defects": 3.5, "by_their_mass_alone": 0.0047, "by_their_bonds_alone": 3.6, "in_the_pure_crystal": 17}, "4 THz": {"by_the_defects": 5.3, "by_their_mass_alone": 0.0097, "by_their_bonds_alone": 5.5, "in_the_pure_crystal": 21}, "6 THz": {"by_the_defects": 45, "by_their_mass_alone": 0.071, "by_their_bonds_alone": 47, "in_the_pure_crystal": 45}, "8 THz": {"by_the_defects": 93, "by_their_mass_alone": 0.39, "by_their_bonds_alone": 93, "in_the_pure_crystal": 66}, "12 THz": {"by_the_defects": 100, "by_their_mass_alone": 3.9, "by_their_bonds_alone": 100, "in_the_pure_crystal": 110}}}, "lowest_resonance": "none up to 13 THz, below which over 90% of the pure crystal's heat is carried", "the_guest's_neighbours": [{"to": "1 N", "distance_Å": 1.66, "stretching_constant_eV_per_Å2": 2.9}, {"to": "3 Si", "distance_Å": 1.91, "stretching_constant_eV_per_Å2": 10.2}], "N's_neighbours_in_the_pure_crystal": [{"to": "3 Si", "distance_Å": 1.73, "stretching_constant_eV_per_Å2": 16.2}], "principal_stiffnesses_against_moving_that_atom_alone_eV_per_Å2": {"C": [14.7, 27.9, 27.9], "N in the pure crystal": [9.2, 37.8, 37.8]}}}, "agreement": "At 300 K, 1e20 of these defects per cm³ lower the mean conductivity by 30% in r²SCAN, 31% in HSE06 and 31% in PBEsol. So the methods roughly agree on the added resistivity, whose largest value is 1.29 times the smallest. Beside that of the N that it replaces, the guest's mean stiffness is 20% lower in r²SCAN, 17% lower in HSE06 and 17% lower in PBEsol. In every method the change of the bonds alone scatters more than that of mass. None of them has a resonance in the range that was searched.", "structure": {"host": {"cell_in_Å": {"r²SCAN": {"a": 7.605, "c": 2.906}, "HSE06": {"a": 7.598, "c": 2.902}, "PBEsol": {"a": 7.626, "c": 2.911}}, "sites_in_r²SCAN": [["Si", "6h", 0.1754, 0.406, 0.25], ["N", "2c", 0.3333, 0.6667, 0.25], ["N", "6h", 0.3303, 0.299, 0.25]], "starting_structure": "a measured one from the Crystallography Open Database"}, "the_guest's_place_in_r²SCAN_as_fractions_of_the_cell": [0.333, 0.667, 0.045], "nearby_atoms_in_r²SCAN_in_Å_from_the_guest_with_x_along_a_and_y_in_the_plane_of_a_and_b": [["C", 0.0, 0.0, 0.0], ["N", 0.0, 0.0, -1.74], ["Si", -0.2, -1.81, 0.53], ["Si", -1.47, 1.08, 0.53], ["Si", 1.67, 0.73, 0.53], ["N", 2.57, 0.3, -0.86], ["N", -1.03, -2.37, -0.86], ["N", -1.54, 2.08, -0.86], ["N", 1.39, -2.46, 0.6], ["N", -2.83, 0.02, 0.6], ["N", 1.44, 2.44, 0.6], ["Si", -0.21, -1.81, -2.25], ["Si", -1.46, 1.09, -2.25], ["Si", 1.67, 0.72, -2.25], ["N", 2.41, 0.22, 2.01], ["N", -1.01, -2.2, 2.01], ["N", -1.4, 1.98, 2.01]]}, "notes": {"on all the methods": ["These values are for this defect alone, spread at random, with no clusters or precipitates. The higher concentrations may be far more than the crystal can dissolve.", "A charged defect comes with free carriers or with other defects that balance its charge, and their own scattering is left out, as is any heat that carriers conduct. For a shallow dopant, the free carriers can scatter more than the dopant does.", "The charge's pull on the ions is included only within the supercell. In 16 tests in r²SCAN, carrying it on to 11 Å by Coulomb's law typically raised the added resistivity by about 10% (from −4 to +21%), so it's probably a little low here, unless other charges screen that pull. The rates at the lowest frequencies typically rose by half, and at most nearly threefold, while some others fell. In 56 more tests it moved the lowest resonance by over 10% in about a tenth, and at most by a factor of two.", "In r²SCAN the guest has moved 0.6 Å off the site of the N that it replaces, so it isn't a plain substitution.", "Spin–orbit coupling is left out.", "In r²SCAN, the added resistivity at 1e20 per cm³ changes by 0.83% without the finest mesh of wavevectors, by relaxation times, and by 4.2% if the second neighbours' own force constants come from the strain alone.", "Our conductivity of pure β-Si3N4 is about twice the measured one in r²SCAN and HSE06, and 1.5 times in PBEsol. Li and others (1999) found 69 W/(m K) across c and 180 along it, in single grains of a ceramic, and Tatsumi, Togo and Tanaka (arXiv:1612.08480), who quote that, calculated nearly the same. We haven't explained the gap, though fresh force constants in PBEsol gave our own value again within 5%. So our conductivities, and the shares by which defects lower them, may be much too high.", "The pure crystal's own force constants and scattering rates were calculated once beforehand, in 600 core-hours, which the runs below leave out.", "VASP prints its BRMIX warning once in a charged cell's first, rough run, since that starts from neutral atoms' density. That one is harmless."]}, "run_times": ["r²SCAN relaxation in VASP (84 atoms): 372 s on 16 vCPUs (Intel Xeon).", "r²SCAN force constants in VASP, 2 runs (84 atoms): 591 to 1,622 s each on 16 vCPUs (AMD EPYC).", "the change in the force constants, and the supercell's stability, 4 runs: 2 s each on 4 vCPUs (AMD EPYC).", "r²SCAN relaxation in VASP (210 atoms): 903 s on 32 vCPUs (AMD EPYC).", "r²SCAN force constants in VASP, 4 runs (210 atoms): 1,489 to 2,124 s each on 32 vCPUs (AMD EPYC, Intel Xeon).", "the T-matrix, and the Boltzmann equation in phono3py, 3 runs: 150 to 195 s each on 16 vCPUs (AMD EPYC, Intel Xeon).", "the scattering's phase shifts, for any resonances, 3 runs: 55 to 78 s each on 16 vCPUs (AMD EPYC, Intel Xeon).", "HSE06 relaxation in VASP (84 atoms): 654 s on 16 vCPUs (AMD EPYC).", "HSE06 force constants in VASP, 2 runs (84 atoms): 1,492 to 1,947 s each on 16 vCPUs (AMD EPYC).", "PBEsol relaxation in VASP (84 atoms): 207 s on 16 vCPUs (AMD EPYC).", "PBEsol force constants in VASP (84 atoms): 688 s on 16 vCPUs (AMD EPYC)."]}